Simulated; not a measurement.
{"formula": "Ba7InSb2O2", "space_group": "I4/mmm", "property": "relaxed structure and formation energy", "method": {"name": "r²SCAN+rVV10", "program": "dft"}, "notes": ["A learned potential took the relaxation's first steps, and DFT finished it. No distortion of lower symmetry was looked for, except any that an order of spins or orbitals brings, so the crystal may be unstable against one.", "The values with spin–orbit coupling rest on a further run, with no atom moved and the spins started along c. All the others leave it out.", "The hull is built from a list of measured and predicted phases of these elements, in the same method. Most of those were relaxed by a learned potential and then loosely by DFT, which in a few left the potential's cell as it was.", "A label such as Ba1 counts that element's sites, in the structure's order.", "The formation energy is relative to bcc Ba, fcc In, rhombohedral Sb and O₂ molecules.", "Our list of phases has no other structure of this formula, so none was compared.", "r²SCAN+rVV10 can give a metal moments that are too large, or that the real one lacks, and can choose the wrong order."], "caution": "Some of these results are doubtful; see the notes after them.", "structure": {"cell": {"a": 5.32, "c": 29.461}, "sites": [["Ba", "2a", 0, 0, 0], ["Ba", "4e", 0, 0, 0.2008], ["Ba", "8g", 0, 0.5, 0.0974], ["In", "2b", 0, 0, 0.5], ["Sb", "4e", 0, 0, 0.3194], ["O", "4e", 0, 0, 0.0978]], "relaxed_in": "r²SCAN+rVV10", "before_relaxation": {"source": "a calculated one from the Alexandria database", "space_group": "I4/mmm", "cell": {"a": 5.413, "c": 29.705}, "sites": [["Ba", "2a", 0, 0, 0], ["Ba", "4e", 0, 0, 0.2009], ["Ba", "8g", 0, 0.5, 0.0979], ["In", "2b", 0, 0, 0.5], ["Sb", "4e", 0, 0, 0.3197], ["O", "4e", 0, 0, 0.0991]]}}, "values": {"formation_energy_eV_per_atom": -1.642, "energy_above_hull_meV_per_atom": 15, "cohesive_energy_eV_per_atom": 4.1, "band_gap_eV": 0.0, "states_at_fermi_level_per_eV_per_atom": 0.12, "unenhanced_sommerfeld_coefficient_mJ_per_K2_per_mol_of_atoms": 0.28, "density_g_per_cm3": 5.38, "volume_Å3_per_atom": 34.74, "magnetic_order": "antiferromagnetic", "kind_of_order_is_decided_in_this_method": true, "net_moment_μB_per_formula_unit": 0.0, "formation_energy_with_spin_orbit_eV_per_atom": -1.644, "band_gap_with_spin_orbit_eV": 0.0, "states_at_fermi_level_with_spin_orbit_per_eV_per_atom": 0.12, "dimensions_of_bonding": 3, "is_polar": false, "nearest_neighbours_Å": {"Ba–O": 2.66, "Ba–Sb": 3.49, "Ba–In": 3.76}, "neighbours": {"Ba1": "2 O at 2.88 Å (180° apart) and 4 In at 3.76 Å", "Ba2": "1 O at 3.03 Å and 5 Sb (1 at 3.49 and 4 at 3.81 Å)", "Ba3": "2 O at 2.66 Å (180° apart), 2 Sb at 3.62 Å, 6 Ba (4 at 3.76 and 2 at 3.91 Å) and 2 In at 3.91 Å", "In": "12 Ba (4 at 3.76 and 8 at 3.91 Å) [cuboctahedron]", "Sb": "9 Ba (1 at 3.49, 4 at 3.62 and 4 at 3.81 Å)", "O": "6 Ba (4 at 2.66, 1 at 2.88 and 1 at 3.03 Å) [OBa₆ octahedron, uneven bonds]"}, "lowest_mixture_of_other_formulas": [{"formula": "Ba4Sb2O", "space_group": "I4mm", "share_of_atoms": 0.583, "formation_energy_eV_per_atom": -1.814, "structure_is_by_analogy": true}, {"formula": "Ba3InO", "space_group": "Pm-3m", "share_of_atoms": 0.417, "formation_energy_eV_per_atom": -1.438, "structure_is_from": "OQMD"}], "energy_above_that_mixture_meV_per_atom": 15}, "notes_on_the_results": {"notes": ["The states at the Fermi level are averaged over about 0.1 eV. Its bands overlap so little that this average may be what gives it most of them, so they and the Sommerfeld coefficient are only rough.", "In its magnetic order, a distortion strains the crystal by up to 0.4% and shifts atoms by up to 0.04 Å, which is averaged out in the structure that is given.", "Any gap is under 0.05 eV, as the valence and conduction bands touch or nearly do. They are at most 0.03 eV apart.", "With spin–orbit coupling any gap is at most 0.02 eV.", "Its bands, in r²SCAN+rVV10, touch or overlap only slightly, and that functional can close a real gap."], "on_the_method": {"known_error": "On compounds with a large volume per atom in our tests, it missed measured formation enthalpies by 0.06 eV per atom and volumes by 1.7% on average. Its competing phases and elements may have used any of our builds. Put on one zero, their energies agreed within 0.13 meV per atom in nine of ten, but about one magnetic run in fifty ended in another state."}}, "run_times": {"relaxation_and_ground_state": ["The learned potential PET-MAD, first guess at the structure, which DFT may not use (12 atoms): 12 s on 4 vCPUs (Intel Xeon).", "r²SCAN+rVV10 single point, 2 runs (12 atoms): 15 s (128 k-points, light settings) and 16 s (25 k-points, spin-polarised) on 4 vCPUs (AMD EPYC).", "r²SCAN+rVV10 single point, 12 runs (spin-polarised): from 9 s (12 atoms, 128 k-points, light settings) to 2.7 min (24 atoms, 288 k-points) on 16 vCPUs (AMD EPYC), summing to 9.6 min.", "r²SCAN+rVV10 relaxation, 5 runs (spin-polarised): from 28 s (12 atoms, 100 k-points, 7 steps) to 3.5 min (48 atoms, 144 k-points, 2 steps) on 16 vCPUs (AMD EPYC), summing to 9.8 min.", "r²SCAN+rVV10 single point with band energies, 3 runs (48 atoms, 144 k-points, spin-polarised): from 3.1 min (bands at 12 k-points) to 4.7 min (bands at 48 k-points) on 16 vCPUs (AMD EPYC), summing to 12 min.", "r²SCAN+rVV10 single point with density of states (48 atoms, 10 k-points, 80-point k-mesh for the density of states, spin-polarised): 8.0 min on 16 vCPUs (AMD EPYC).", "r²SCAN+rVV10+SOC single point with density of states (48 atoms, 10 k-points, 80-point k-mesh for the density of states): 96 min on 16 vCPUs (AMD EPYC).", "r²SCAN+rVV10+SOC single point with band energies (48 atoms, 10 k-points, bands at 9 k-points): 5.9 min on 16 vCPUs (Intel Xeon).", "Together these used 38 vCPU-hours."]}}